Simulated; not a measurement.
{"formula": "Ir2HfIn", "space_group": "I4/mmm", "property": "optical response and colour of a metal", "method": {"name": "r²SCAN", "program": "dft", "known_error": "In our tests on 21 metals, its reflectance near 633 nm missed the measured one by 4 percentage points in the median, but by 19 to 28 in copper, TiN and AuAl₂, and in an earlier test by 38 in VN."}, "notes": ["The spectrum is that of independent particles, without local fields or spin–orbit coupling. The free electrons' damping isn't calculated, but taken as 0.1 eV. The transitions between bands are smeared by 0.1 eV, and their lifetimes, which would smooth peaks and dips, are left out.", "A reflectance is a flat surface's at normal incidence, and the colour is that of its mirror reflection in daylight. They and ε are means over polarisations. The film is free-standing and has that mean ε, and the sunlight is AM1.5G. The sphere is far smaller than the wavelength, and a value for a range is a mean over photon energy.", "The lowest plasmon is taken as the first energy at which ε₁ rises through zero with an ε₂ under 2, or under 5 if that zero is sharp. The strongest peak of energy loss can lie far higher."], "caution": "Some of these results are doubtful; see the notes after them.", "values": {"unscreened_plasma_energy_of_free_electrons_eV": 5.4, "least_unscreened_plasma_energy_over_polarisations_eV": 2.39, "polarisation_of_plasmon_and_onset": "along c", "lowest_plasmon_eV": 2.23, "interband_onset_eV": null, "width_of_clear_window_above_plasmon_eV": 0.0, "reflectance_percent": {"450 nm": 50, "550 nm": 46, "633 nm": 55, "650 nm": 57}, "permittivity_at_633_nm": {"ε1": 14, "ε2": 14}, "interband_ε2": {"0.5 eV": 2.0, "0.75 eV": 4.9, "1 eV": 9.9, "1.25 eV": 11, "1.5 eV": 11, "2 eV": 14, "3 eV": 17, "5 eV": 15}, "colour_CIELAB": {"L*": 75, "a*": 5, "b*": -1, "C*": 5}, "sunlight_absorbed_by_an_opaque_piece_percent": 44, "daylight_through_a_10_nm_film_percent": 21, "width_of_hyperbolic_range_eV": 1.5, "absorption_of_a_small_sphere_in_water_um2_per_um3": {"400 to 700 nm": 13, "700 to 1350 nm": 2.4}, "mean_interband_ε2_from_800_to_2500_nm": 8.2}, "structure": {"cell": {"a": 4.316, "c": 7.239}, "sites": [["Ir", "4d", 0, 0.5, 0.25], ["Hf", "2a", 0, 0, 0], ["In", "2b", 0, 0, 0.5]], "relaxed_in": "r²SCAN", "starting_structure": "a calculated one from the Open Quantum Materials Database"}, "ground_state": {"method": "r²SCAN", "program": "dft", "energy_above_hull_meV_per_atom": 0, "magnetic_order": "none"}, "notes_on_the_results": {"notes": ["The free electrons' plasma energy is 5.40 eV (2.4 across c and 8.7 along c). The plasmon is given for light polarised along c, where the crystal conducts best. With the transitions between bands, the lowest plasmon lies at 2.23 eV, where that polarisation's ε₁ rises through zero and ε₂, with the free electrons' part, is 4.9. With such a loss a zero counts only if its width is under a fifth of its energy, and this one's width is 0.44 eV. By axis, the lowest plasmons are: none under 8 eV (a zero at 0.44 eV is too damped) across c and 2.23 eV along c.", "Up to 8 eV, the mean ε₂ of the transitions between bands has local peaks of 25 at 2.5 eV and 15 at 5.1 eV. For light polarised along c, the ε₂ of the transitions between bands is already over 1 at 0.3 eV, the lowest energy that is looked at, so no onset is given. It is over 1 at the plasmon, so no clear window, in which it would stay under 1, opens there.", "At 633 nm, by axis, ε is 24 + 19i across c and −6.1 + 4.8i along c. Depending on the polarisation, it reflects 50% across c and 65% along c, a contrast of 15 points.", "Between 0.5 and 5 eV, a small sphere of it in water absorbs with its most prominent peak at 2.08 eV, where its cross-section for each volume is 18 μm² per μm³ and ε is −3.3 + 4.7i for the polarisation that absorbs most. By 5 eV that cross-section has risen further, to 33. The sphere's plasmon needs ε₁ near −3.5 and a small ε₂.", "From 0.51 eV to 2.01 eV the crystal is hyperbolic: ε₁ is negative for one polarisation and positive for another, and in both larger in size than ε₂. The loss matters least at 0.68 eV, where ε is 19 + 6.5i across c and −146 + 25i along c. Its lower end is set by the positive ε₁, and just beyond it ε is 6.6 + 6.9i across c. Its upper end is set by the negative ε₁, and just beyond it ε is −4.6 + 4.7i along c.", "Its free electrons move almost only along one direction. Such a metal often opens a gap by a Peierls distortion, which needs a larger cell or less symmetry than the relaxation allows."]}, "run_times": {"this_property": ["r²SCAN single point with independent-particle optics (4 atoms, 800 k-points, 36 empty bands, k·p interpolation between the k-points): 8.1 min on 4 vCPUs (AMD EPYC)."]}}